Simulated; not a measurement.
{"formula": "K2CdSn", "space_group": "Cmcm", "property": "lattice thermal conductivity", "of": {"temperature_K": 300}, "method": {"name": "the phonons' Boltzmann equation with three-phonon, four-phonon and isotope scattering, and wave-like tunnelling between branches, on forces from r²SCAN", "program": "The DFT code, phono3py 4.13 and FourPhonon 1.3, with our own scripts for the force constants", "known_error": "In our test of r²SCAN near 300 K on 44 crystals that are bonded in three dimensions, it lay typically 13% above single crystals' measured values and 50% above polycrystals', and one in ten was off by a factor of 2."}, "notes": ["The crystal is taken as perfectly ordered, and any mixing of its elements on one kind of site, as in a solid solution, would usually lower the conductivity, and greatly if their masses differ widely.", "The conductivity is a mean over directions, for the perfect lattice as it is at 0 K, whether or not that survives to this temperature.", "The force constants were fitted to the forces in 140 randomly displaced supercells, without the long-range forces of Born charges, for which the crystal's gap in r²SCAN is too narrow.", "The strongest bonds set the cubic forces' share, which says little of a loosely held atom.", "The carriers' medians are weighted by the heat that each mode carries, and that of the free path needn't be the product of the other two. These medians follow whichever modes still carry the heat, so more scattering can raise them.", "Branches are counted from the lowest at each wavevector.", "The phonons' mesh has 1,386 wavevectors, and a listed mode's share of the heat is that of all its equivalent wavevectors together. The modes nearest Γ also stand for the longer waves that the mesh misses, so their shares, and those of the lowest frequencies, depend on the mesh.", "Tunnelling between branches is in the conductivity, and is left out of the shares of the heat and of the medians.", "Wavevectors q are in the reciprocal axes of the conventional cell.", "The values leave out spin–orbit coupling.", "The remaining notes are on the crystal's structure and ground state.", "The crystal's relaxation began in space group Ama2 with 8 atoms in the primitive cell, and ended within 0.03 Å of the higher symmetry of space group Cmcm."], "caution": "The crystal's structure or ground state is in some doubt; see the notes after the results.", "structure": {"cell": {"a": 10.928, "b": 8.58, "c": 6.457}, "sites": [["K", "8g", 0.172, 0.3567, 0.25], ["Cd", "4a", 0, 0, 0], ["Sn", "4c", 0, 0.7364, 0.25]], "relaxed_in": "r²SCAN", "starting_structure": "a calculated one from the Materials Project"}, "values": {"conductivity_W_per_m_K": 0.77, "conductivity_by_axis_W_per_m_K": {"a": 0.64, "b": 0.72, "c": 0.94}, "isotopically_pure_conductivity_W_per_m_K": 0.77, "conductivity_in_100_nm_grains_W_per_m_K": 0.62, "conductivity_by_axis_within_one_100_nm_grain_W_per_m_K": {"a": 0.5, "b": 0.57, "c": 0.8}, "frequency_below_which_heat_is_carried_in_100_nm_grains_cm-1": {"50%": 31, "90%": 94}, "percent_of_heat_by_the_lowest_three_branches_in_100_nm_grains": 72, "lattice_thermal_diffusivity_mm2_per_s": 0.71, "isochoric_heat_capacity_MJ_per_m3_K": 1.08, "heat_carriers": {"median_free_path_nm": 13, "median_speed_km_per_s": 1.4, "median_lifetime_ps": 7.7, "percent_of_heat_capacity_that_carries_half_the_heat": 1.3}, "frequency_below_which_heat_is_carried_cm-1": {"50%": 27, "90%": 86}, "percent_of_heat_by_frequency_cm-1": {"0 to 20": 35, "20 to 40": 39, "40 to 60": 7, "60 to 80": 6, "80 to 100": 6, "100 to 120": 2, "over 120": 4}, "percent_of_heat_by_branch": {"1": 25, "2": 28, "3": 25, "4": 1, "5": 1, "6": 1, "7 to 24": 20}, "modes_that_carry_the_most_heat": [{"branch": 3, "at": "q = (1/7, 0, 0)", "equivalent_wavevectors": 2, "frequency_cm-1": 13, "speed_km_per_s": 2.9, "lifetime_ps": 46, "percent_of_heat": 2.0}, {"branch": 3, "at": "q = (0, 1/9, 0)", "equivalent_wavevectors": 2, "frequency_cm-1": 13, "speed_km_per_s": 2.9, "lifetime_ps": 46, "percent_of_heat": 1.9}, {"branch": 2, "at": "q = (0, 1/9, 0)", "equivalent_wavevectors": 2, "frequency_cm-1": 9, "speed_km_per_s": 2.1, "lifetime_ps": 79, "percent_of_heat": 1.8}, {"branch": 2, "at": "q = (1/7, 1/9, 1/11)", "equivalent_wavevectors": 8, "frequency_cm-1": 14, "speed_km_per_s": 2.1, "lifetime_ps": 25, "percent_of_heat": 1.7}, {"branch": 3, "at": "q = (1/7, 1/9, 1/11)", "equivalent_wavevectors": 8, "frequency_cm-1": 22, "speed_km_per_s": 2.8, "lifetime_ps": 14, "percent_of_heat": 1.7}, {"branch": 2, "at": "q = (0, 0, 1/11)", "equivalent_wavevectors": 2, "frequency_cm-1": 10, "speed_km_per_s": 2.1, "lifetime_ps": 64, "percent_of_heat": 1.6}, {"branch": 1, "at": "q = (1/7, 1/9, 0)", "equivalent_wavevectors": 4, "frequency_cm-1": 11, "speed_km_per_s": 1.9, "lifetime_ps": 46, "percent_of_heat": 1.5}, {"branch": 3, "at": "q = (0, 0, 1/11)", "equivalent_wavevectors": 2, "frequency_cm-1": 13, "speed_km_per_s": 2.6, "lifetime_ps": 38, "percent_of_heat": 1.4}], "heat_capacity_weighted_anharmonic_linewidth_percent_of_frequency": 3.7, "cubic_forces_at_classical_thermal_displacements_percent_of_harmonic": 26, "four_phonon_percent_of_heat_carrying_phonons_scattering": 11, "tunnelling_percent_of_conductivity": 10}, "ground_state": {"method": "r²SCAN", "program": "dft", "energy_above_hull_meV_per_atom": 0, "magnetic_order": "none"}, "notes_on_the_results": {"notes": ["The conductivity would be 13% higher without four-phonon scattering, and unchanged in the relaxation-time approximation.", "Our own correction for the longest sound waves, which phono3py's mesh samples poorly, gives 10% of the conductivity.", "The grains' walls are taken to scatter every phonon. The conductivity in grains includes 0.08 W/(m K) of tunnelling, which was calculated again with the walls' scattering added to the modes' widths. The values by axis within one grain include tunnelling.", "Tunnelling isn't calculated again for the mean values without four-phonon scattering and with one isotope of each element, but is held at 0.08 W/(m K).", "By the fitted force constants, the lowest optical mode at Γ is 48 cm⁻¹, moving the atoms mostly along a, with 100% of its kinetic energy on Cd; and the lowest mode of the waves that double the cell, at the zone-boundary point q = (1, 0, 0), is 29 cm⁻¹, moving the atoms mostly along b, with 46% of its kinetic energy on Cd and 45% on Sn. Under 40 cm⁻¹ the fit can be off by tens of cm⁻¹, and can hide a weak instability. A mode can be low because its atoms are heavy, so these shares needn't show which atom is held most loosely.", "A separate calculation of its harmonic spectrum, by frozen waves, found no imaginary mode at its own wavevectors.", "The remaining notes are on the crystal's structure and ground state.", "Learned potentials relaxed some other structures of this formula and put them higher, and DFT didn't calculate them, so one may still be lower.", "In r²SCAN, a gap as narrow as this crystal's is often half the real one, or less."]}, "run_times": {"this_property": ["Drawing of randomly displaced supercells: 2 s on 4 vCPUs (AMD EPYC).", "r²SCAN single point, 144 runs: from 14 s (24 atoms, 24 k-points) to 69 s (40 atoms, 36 k-points) on 16 vCPUs (AMD EPYC), summing to 62 min.", "phono3py and FourPhonon, phonon Boltzmann transport with three-phonon scattering and randomly sampled four-phonon processes, after a fit of force constants to given forces (8 atoms, 1,386 three-phonon q-points): 4.0 min on 16 vCPUs (Intel Xeon).", "Together these used 18 vCPU-hours."]}}